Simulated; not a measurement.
{"formula": "RuSbO4", "space_group": "I4_1md", "property": "Mössbauer parameters", "of": {"nucleus": "121Sb"}, "method": {"name": "r²SCAN", "program": "dft", "known_error": "In our tests its isomer shifts missed 16 measured ones by 0.5 mm/s on average, and its quadrupole couplings missed 83 measured ones of various elements, three of them Sb's, by 10% in the median."}, "notes": ["The parameters are for atoms at rest. Velocities are for the γ ray of 37.13 keV. The coupling is eQVzz, for the ground level's tabulated quadrupole moment Q of −543 mb (Stone, IAEA, INDC(NDS)-0833, 2021).", "The hyperfine field rests on the calculated magnetic order, leaves out its orbital and dipolar parts, and isn't given as a value. At Sb in Pd₂MnSb it was 15% too large (Phys. Rev. C 13, OSTI 7362589).", "The isomer shift is against InSb, from the density at the nucleus by a straight line that is fitted to the measured shifts of 16 sites. In our tests that line put InSb itself at +0.47 mm/s, and not at zero. How well it ranks similar crystals hasn't been tested.", "Spin–orbit coupling is left out, which can move the gradients at and beside Sb. In our tests it moved some heavy elements' by next to nothing, and Bi's in Bi₂Se₃ by over half.", "The gradients are those of the magnetic state, whose order, uneven filling of the orbitals or slight distortion can give a site a gradient or an asymmetry that the structure's symmetry forbids.", "The remaining notes are on the crystal's structure and ground state.", "The magnetic orders were compared without spin–orbit coupling, which is strong on Ru, and can change which is lowest.", "r²SCAN can choose the wrong magnetic order, or give one to a crystal that really has none."], "caution": "The crystal's structure or ground state is in some doubt; see the notes after the results.", "structure": {"cell": {"a": 6.551, "c": 6.303}, "sites": [["Ru", "4a", 0, 0, 0], ["Sb", "4a", 0, 0, 0.4913], ["O", "8b", 0, 0.1923, 0.7377], ["O", "8b", 0, 0.1953, 0.248]], "relaxed_in": "r²SCAN", "starting_structure": "a calculated one from the Alexandria database"}, "values": {"sites": {"Sb": {"isomer_shift_mm_per_s": 5.92, "quadrupole_coupling_mm_per_s": 2.72, "Vzz_1e21_V_per_m2": -6.21, "asymmetry": 0.02, "Vzz_axis": "along c", "contact_hyperfine_field_T": null}}}, "ground_state": {"method": "r²SCAN", "program": "dft", "energy_above_hull_meV_per_atom": 0, "magnetic_order": "antiferromagnetic"}, "notes_on_the_results": {"notes": ["At Sb the calculation gives a contact hyperfine field of size 2.8 T.", "By Löwdin's projections, Sb's valence shell holds 1.08 s and 1.73 p electrons, of which the p orbital along the axis of Vzz holds 0.57 electrons, and the two across it 0.58 each on average. These counts move charge from anions to cations, so they compare only between sites with like neighbours, and to about 0.03 electron. In our tests an imbalance of under 0.2 electron followed the gradient poorly. In a few test crystals an s electron was worth about −19 mm/s of shift, and a p electron +1.", "The remaining notes are on the crystal's structure and ground state.", "Without a U, the gap in r²SCAN of a compound with moments on an open d shell can be several times too narrow."]}, "run_times": {"this_property": ["r²SCAN single point with electric field gradients (12 atoms, 256 k-points, spin-polarised): 55 s on 4 vCPUs (AMD EPYC).", "r²SCAN single point (12 atoms, 256 k-points, spin-polarised): 83 s on 4 vCPUs (AMD EPYC).", "Together these used 9.2 vCPU-minutes."]}}